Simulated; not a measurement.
{"formula": "CrIr8", "space_group": "I4/mmm", "property": "Mössbauer parameters", "of": {"nucleus": "193Ir"}, "method": {"name": "r²SCAN", "program": "dft", "known_error": "These runs use the DFT code's usual PAW data, as the ground state did."}, "notes": ["The hyperfine field rests on the calculated magnetic order, leaves out its orbital and dipolar parts, which can be as large, and isn't given as a value. It has hardly been tested at this nucleus, and may be several times off.", "Spin–orbit coupling is left out, which can move the gradients at and beside Ir. In our tests it moved some heavy elements' by next to nothing, and Bi's in Bi₂Se₃ by over half.", "The gradients are those of the magnetic state, whose order, uneven filling of the orbitals or slight distortion can give a site a gradient or an asymmetry that the structure's symmetry forbids.", "The line was fitted to shifts from −2.26 to +0.26 mm/s, so one outside that range may be further off.", "The remaining notes are on the crystal's structure and ground state.", "r²SCAN puts the magnetic metals Cr, Fe and Co too low in energy beside many of their compounds, so one that has been made can seem unstable, most of all where that element is among its competing phases.", "r²SCAN can give a metal moments that are too large, or that the real one lacks, and can choose the wrong order."], "structure": {"cell": {"a": 8.122, "c": 3.822}, "sites": [["Cr", "2a", 0, 0, 0], ["Ir", "8h", 0.3368, 0.3368, 0], ["Ir", "8i", 0.3308, 0, 0]], "relaxed_in": "r²SCAN", "starting_structure": "a calculated one, made by putting other elements into a structure from the Materials Project or the Crystallography Open Database and relaxing it with the learned potential PET-OMat"}, "values": {"sites": {"Ir1": {"isomer_shift_mm_per_s": 0.37, "quadrupole_splitting_mm_per_s": -0.57, "Vzz_1e21_V_per_m2": -3.55, "asymmetry": 0.44, "Vzz_axis": "at right angles to c", "contact_hyperfine_field_T": null}, "Ir2": {"isomer_shift_mm_per_s": 0.22, "quadrupole_splitting_mm_per_s": -0.3, "Vzz_1e21_V_per_m2": -1.95, "asymmetry": 0.19, "Vzz_axis": "along c", "contact_hyperfine_field_T": null}}, "mean_isomer_shift_mm_per_s": 0.29}, "ground_state": {"method": "r²SCAN", "program": "dft", "energy_above_hull_meV_per_atom": 33, "magnetic_order": "ferrimagnetic"}, "notes_on_the_results": {"notes": ["The parameters are for atoms at rest. Velocities are for the γ ray of 73 keV. The splitting has the sign of eQVzz, for the ground level's tabulated quadrupole moment Q of +751 mb (Stone, IAEA, INDC(NDS)-0833, 2021). A site's number counts its element's sites in the structure's order.", "At Ir1 the calculation gives a contact hyperfine field of size 10.8 T.", "At Ir2 the calculation gives a contact hyperfine field of size 8.3 T.", "By Löwdin's projections in the DFT code, Ir1's d orbitals hold 7.85 electrons, and dxy + dx²−y² − (dxz + dyz)/2 − dz² is +0.04, with z along the axis of Vzz; Ir2's d orbitals hold 7.88 electrons, and dxy + dx²−y² − (dxz + dyz)/2 − dz² is +0.03, with z along the axis of Vzz. These counts move charge from anions to cations, so they compare only between sites with like neighbours, and to about 0.03 electron. A positive imbalance makes Vzz more positive, but uneven p orbitals, which aren't counted, often outweigh it.", "The isomer shift is against Ir metal, from the density at the nucleus by a straight line that is fitted to the measured shifts of 7 sites. So few sites make the known error itself unsure, and five of them are complex ions, which we calculated in salts of our own choice."]}, "run_times": {"this_property": ["r²SCAN single point with electric field gradients (9 atoms, 3,000 k-points, spin-polarised): 38 s on 16 vCPUs (AMD EPYC).", "r²SCAN single point with electric field gradients on a coarser k-mesh as a check (9 atoms, 1,536 k-points, spin-polarised): 93 s on 4 vCPUs (Intel Xeon).", "r²SCAN single point (9 atoms, 1,280 k-points, spin-polarised): 49 s on 16 vCPUs (AMD EPYC).", "Together these used 29 vCPU-minutes."]}}